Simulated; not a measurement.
{"subject": "Diffusion of one S adatom on W(100)", "series": ["Adatoms on W(100), in which the adatom changes", "S adatoms on metals' bcc (100) faces, in which the substrate's metal changes"], "substrate": "The cell has W₉₆ and one adatom, in 12.65 × 12.65 Å at 90°, and is 23.4 Å high. It was cut from the bcc crystal (a = 3.162 Å in r²SCAN+rVV10), and its lowest 32 atoms are held. The clean slab was relaxed in each semilocal method, also from one random shake, after which it distorted by up to 0.27 Å in r²SCAN+rVV10 (which lowers the cell by 1.60 eV). Each method keeps its own lowest structure, and the others' began from r²SCAN+rVV10's. No other reconstruction was tried, whatever the real face does.", "method": {"r²SCAN+rVV10": "Plane-wave PAW in the DFT code, with a cutoff of 450 eV (the middle of a smooth one), 3 × 3 k-points centred on Γ, Gaussian smearing of 0.15 eV extrapolated to zero, and a dipole correction. Sites and saddles were run without spin, unless a test of each found a lower magnetic state. Each site and saddle is converged to 0.03 eV/Å on DFT's own forces, and each saddle's DFT curvature along its path is negative or nearly zero, unless a doubt says otherwise. Forces had an SCF tolerance of 1e-6 eV an atom, which is looser than the default. Each energy had the default, and the program's search for lower electronic states. In a magnetic slab that search keeps the order of the slab's moments.", "PBEsol": "Converged in the same way at its own lattice constant (-0.2%), with a cutoff of 420 eV. Its points began at r²SCAN+rVV10's, and it had no search of its own for other sites or paths.", "RPBE": "Converged in the same way at its own lattice constant (+1.1%), with a cutoff of 420 eV. Its points began at r²SCAN+rVV10's, and it had no search of its own for other sites or paths.", "search": "The learned potential PET-MAD-S v1.6.0 and then PET-OMat-S v1.0.0, corrected to this case's 18 r²SCAN+rVV10 points, proposed the structures. From 9 unlike places it found 2 sites and traced 5 paths between sites. Exchange with the surface's atoms isn't covered. Every energy here is DFT's, but which sites a saddle joins, and the stability of each point in other directions, rest on that corrected potential.", "left_out": "The energies have no zero-point or thermal part, and no spin–orbit coupling. The cell is neutral, and the surface has no defects but those named."}, "known_errors": ["Against 87 measured barriers on flat faces, mostly of metals, r²SCAN+rVV10's median error is 26% (0.08 eV), more often too high than too low, which misses our mark of 20%. Between cases that share an adatom or a substrate and differ by over 0.1 eV, it has the right order in 169 of 186 pairs, with a mean error of 47% of the mean difference. The measurements have errors too, and those of different laboratories sometimes differ severalfold. On the 67 that all three have, the median errors are 25% in r²SCAN+rVV10, 26% in PBEsol and 19% in RPBE.", "Against 26 measured adsorption energies of metal atoms, nearly all on metals, r²SCAN+rVV10's median error is 26% (0.53 eV; always guessing the measured median gives 15%), and it binds too strongly in 21. That misses our mark of 10%.", "A harder search from other starts, begun on another potential, was made for 24 random cases of this sort. It changed none of 31 barriers by over 0.03 eV, and 2 more had a value in only one of the searches. Rearranged structures are only met by chance, and it met one over 0.1 eV below the usual search's lowest in 1 of those cases. In one its lowest site was 1.6 eV (20%) higher.", "In 15 random cases on flat metals, two more layers with a finer k-mesh and more vacuum changed barriers by a mean of 0.01 eV (2% of their mean size) and at most 0.03 eV, and adsorption energies by a mean of 0.04 eV (1% or less of their mean size) and at most 0.14 eV. In 1 case the larger cell gave no barrier. In one more the two cells' lowest sites were unlike structures, 2.8 eV apart.", "In 11 random cases on flat metals, a wider cell changed barriers by a mean of 0.01 eV (3% of their mean size) and at most 0.07 eV, and adsorption energies by a mean of 0.04 eV (1% of their mean size) and at most 0.11 eV. In one more the two cells' lowest sites were unlike structures, 1.1 eV apart."], "meanings": "An adsorption energy is from the clean slab and the free atom, and is negative where the atom binds. A barrier for hopping is the highest saddle on the lowest route that was found from the adatom's lowest site to a copy of it, less that site's energy. A structure counts as rearranged, and not as a site, if an atom of the slab has left its place, or if the adatom lies over 2 Å below where it would touch the slab from above (by covalent radii).", "doubts": ["Some of these results are doubtful; see the notes after them."], "energies_eV": {"barrier for hopping, in the easiest direction": {"r²SCAN+rVV10": 0.771, "PBEsol": 0.857, "RPBE": 0.549}, "barrier for hopping, in any other direction": {"r²SCAN+rVV10": 0.848, "PBEsol": 0.908, "RPBE": 0.638}, "adsorption energy": {"r²SCAN+rVV10": -6.868, "PBEsol": -7.054, "RPBE": -5.97}}, "agreement_between_methods": ["The barrier for hopping spans 0.308 eV among these 3 methods, or 42% of their mean size.", "The adsorption energy spans 1.084 eV among these 3 methods, or 16% of their mean size.", "They agree on the sign of each energy that more than one of them gives."], "rates_per_second": {"about": "At 25, 100, 250 and 400 °C, for crossing one copy of that saddle from the site that its barrier counts from, by transition-state theory with no tunnelling or recrossing. Every method takes r²SCAN+rVV10's prefactors, which treat the adatom alone, on a held slab, as a quantum harmonic oscillator. The prefactors haven't been checked against measurements, and an error of 0.1 eV in a barrier changes a rate 49-fold at 25 °C and 5.6-fold at 400 °C.", "hopping, in the easiest direction": {"prefactor": "5.3e12, 5.3e12, 5.3e12, 5.3e12 (from vibrations of 6.7, 6.8 and 7.1 THz at the site, and 5.9 and 10.4 THz across the saddle)", "r²SCAN+rVV10": "4.9e-1, 2.1e2, 2.0e5, 9.0e6", "PBEsol": "1.7e-2, 1.4e1, 3.0e4, 2.0e6", "RPBE": "2.8e3, 2.0e5, 2.7e7, 4.1e8", "fastest_over_slowest": "1.6e5, 1.4e4, 9.3e2, 2.0e2"}, "hopping, in any other direction": {"prefactor": "5.3e12, 5.3e12, 5.3e12, 5.3e12 (from vibrations of 6.7, 6.8 and 7.1 THz at the site, and 6.2 and 9.9 THz across the saddle)", "r²SCAN+rVV10": "2.5e-2, 1.9e1, 3.6e4, 2.4e6", "PBEsol": "2.4e-3, 2.9e0, 9.5e3, 8.5e5", "RPBE": "8.8e1, 1.3e4, 3.8e6, 8.9e7", "fastest_over_slowest": "3.7e4, 4.4e3, 4.0e2, 1.1e2"}}, "routes_in_r²SCAN+rVV10": {"barrier for hopping, in the easiest direction": "On the corrected potential the route has 3 moves, of 1.9, 2.2 and 1.9 Å, and advances by (-3.2, -3.2) Å.", "barrier for hopping, in any other direction": "On the corrected potential the route has 3 moves, of 1.9, 1.9 and 3.0 Å, and advances by (3.2, -3.2) Å."}, "sites_and_saddles_in_r²SCAN+rVV10": {"lowest site": {"place": "a fourfold hollow", "nearest_neighbours_A": "1 W at 2.52, 3 W at 2.55, 1 W at 2.65", "height_over_the_clean_slab's_outermost_atom_A": 1.15, "most_displaced_atom_of_the_slab": "W, by 0.14 Å", "adatom's_Bader_charge_e": -1.08, "adatom's_Hirshfeld_moment_muB": 0.0, "cell's_moment_muB": 0.27, "change_in_the_work_function_eV": -0.08, "atoms_around_the_adatom_A": "S 0.00 0.00 0.00; W -1.57 1.57 -1.19; W -1.80 -1.39 -1.15; W 1.39 1.80 -1.15; W 1.62 -1.62 -1.12; W -0.07 0.07 -2.65; W -0.12 -3.07 -2.64; W 3.07 0.12 -2.64; W -0.09 3.26 -2.62; W -3.26 0.09 -2.62"}, "saddle of the hop in the easiest direction": {"energy_over_the_lowest_site_eV": 0.771, "place": "0.7 Å from a bridge", "nearest_neighbours_A": "1 W at 2.35, 1 W at 2.41", "height_over_the_clean_slab's_outermost_atom_A": 1.88, "most_displaced_atom_of_the_slab": "W, by 0.10 Å", "adatom's_Bader_charge_e": -0.89, "adatom's_Hirshfeld_moment_muB": 0.0, "cell's_moment_muB": 0.3, "change_in_the_work_function_eV": 0.11, "adatom's_rough_share_of_the_motion_along_the_path": 0.92, "atoms_around_the_adatom_A": "S 0.00 0.00 0.00; W -0.80 -1.28 -1.79; W -0.46 1.52 -1.81; W 2.28 1.87 -1.87; W 0.91 0.09 -3.40; W 2.67 -1.63 -1.87; W -2.28 0.12 -3.34"}, "saddle of the hop in another direction": {"energy_over_the_lowest_site_eV": 0.848, "place": "a bridge", "nearest_neighbours_A": "2 W at 2.38", "height_over_the_clean_slab's_outermost_atom_A": 1.83, "most_displaced_atom_of_the_slab": "W, by 0.19 Å", "adatom's_Bader_charge_e": -0.89, "adatom's_Hirshfeld_moment_muB": 0.0, "cell's_moment_muB": 0.07, "change_in_the_work_function_eV": 0.06, "adatom's_rough_share_of_the_motion_along_the_path": 0.96, "atoms_around_the_adatom_A": "S 0.00 0.00 0.00; W -0.16 1.59 -1.76; W 0.16 -1.59 -1.76; W 1.57 0.03 -3.35; W -1.57 -0.03 -3.35; W 2.96 -1.40 -1.84; W -2.97 1.40 -1.84; W 3.39 1.45 -1.83; W -3.39 -1.45 -1.83"}, "other site 1": {"energy_over_the_lowest_site_eV": 0.709, "place": "a bridge", "nearest_neighbours_A": "2 W at 2.36", "height_over_the_clean_slab's_outermost_atom_A": 2.01, "most_displaced_atom_of_the_slab": "W, by 0.11 Å", "adatom's_Bader_charge_e": -0.87, "adatom's_Hirshfeld_moment_muB": 0.0, "cell's_moment_muB": 0.33, "change_in_the_work_function_eV": 0.12, "atoms_around_the_adatom_A": "S 0.00 0.00 0.00; W -1.38 -0.20 -1.90; W 1.38 0.20 -1.90; W -0.01 1.59 -3.49; W 0.01 -1.60 -3.49; W 1.79 2.98 -2.01; W -1.79 -2.99 -2.01"}}, "clean_surface": {"work_function_eV": {"r²SCAN+rVV10": 4.43, "PBEsol": 4.42, "RPBE": 4.17}, "top_layer's_d_band_centre_from_the_Fermi_level_eV": {"r²SCAN+rVV10": {"W": 0.11}}, "largest_Hirshfeld_moment_of_an_atom_muB": {"r²SCAN+rVV10": 0.47, "PBEsol": 0.0, "RPBE": 0.0}}, "free_atom": {"moment_muB": {"r²SCAN+rVV10": 2.0, "PBEsol": 2.0, "RPBE": 2.0}}, "notes_on_the_results": {"doubts": ["For the clean slab, the program warned in r²SCAN+rVV10 that a lower electronic state was seen but not reached.", "The clean slab is magnetic in r²SCAN+rVV10 (up to 0.47 μB on an atom), but not in PBEsol and RPBE. That magnetism may be an error of the functional, which its values then carry."]}, "run_times": ["r²SCAN+rVV10 relaxation of a bulk metal in the DFT code (1 atoms): 9 s on 8 vCPUs (AMD EPYC).", "r²SCAN+rVV10 relaxation of a clean slab (96 atoms): 1,709 s on 16 vCPUs (AMD EPYC).", "search for sites and paths on the learned potential PET-MAD-S v1.6.0 (97 atoms): 122 s on 8 vCPUs (Intel Xeon).", "r²SCAN+rVV10 single points that steer the search in the DFT code, 3 runs (97 atoms): 12 to 20 s each on one H100.", "search for sites and paths on the learned potential PET-OMat-S v1.0.0, corrected to the DFT points so far, 3 runs (97 atoms): 185 to 551 s each on 8 vCPUs (AMD EPYC).", "r²SCAN+rVV10 points that settle a minimum, and its search for lower states, in the DFT code, 2 runs (97 atoms): 133 to 222 s each on one H100.", "r²SCAN+rVV10 points that settle a saddle, and its search for lower states, in the DFT code, 2 runs (97 atoms): 224 to 280 s each on one H100.", "r²SCAN+rVV10 single point of a clean slab, with the search for lower states, in the DFT code (96 atoms): 4,902 s on 16 vCPUs (AMD EPYC).", "r²SCAN+rVV10 states of a free atom in the DFT code (1 atoms): 236 s on 8 vCPUs (AMD EPYC).", "r²SCAN+rVV10 single points for the adatom's vibrations in the DFT code, 3 runs (97 atoms): 60 to 64 s each on one H100.", "PBEsol relaxation of a bulk metal in the DFT code (1 atoms): 8 s on 8 vCPUs (AMD EPYC).", "PBEsol relaxation of a clean slab, 2 runs (96 atoms): 51 to 537 s each on 16 vCPUs (AMD EPYC).", "PBEsol single point of a clean slab, with the search for lower states, in the DFT code (96 atoms): 509 s on 16 vCPUs (AMD EPYC).", "PBEsol states of a free atom in the DFT code (1 atoms): 37 s on 8 vCPUs (AMD EPYC).", "PBEsol points that settle a minimum, and its search for lower states, in the DFT code (97 atoms): 38 s on one H100.", "PBEsol points that settle a saddle, and its search for lower states, in the DFT code, 2 runs (97 atoms): 42 to 44 s each on one H100.", "RPBE relaxation of a bulk metal in the DFT code (1 atoms): 7 s on 8 vCPUs (AMD EPYC).", "RPBE relaxation of a clean slab, 2 runs (96 atoms): 40 to 506 s each on 16 vCPUs (AMD EPYC).", "RPBE single point of a clean slab, with the search for lower states, in the DFT code (96 atoms): 444 s on 16 vCPUs (AMD EPYC).", "RPBE states of a free atom in the DFT code (1 atoms): 31 s on 8 vCPUs (AMD EPYC).", "RPBE points that settle a minimum, and its search for lower states, in the DFT code (97 atoms): 39 s on one H100.", "RPBE points that settle a saddle, and its search for lower states, in the DFT code, 2 runs (97 atoms): 43 to 45 s each on one H100."]}